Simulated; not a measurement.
{"formula": "FeSiO3", "space_group": "P2_1/c", "property": "orbital make-up of the electronic states", "method": {"name": "r²SCAN+U (U = 2.5 eV on Fe), with Löwdin's projections of the states", "program": "our DFT code", "known_error": "In our tests on eleven compounds of Cr to Ni, VASP's U, which acts on other orbitals than our DFT code's, gave the d states 1 to 9 points more of the valence edge, in one made the lowest empty state another band's, and moved the d states' centre up by up to 0.4 eV and the anion's p down by up to 0.6 in the five where those were compared, while another choice of orbitals often changes a share by 10 to 60% of itself."}, "notes": ["Our DFT code projects the states on free atoms' orbitals, made orthogonal by Löwdin's method, and our own script averages over energy, so counts and shares are approximate.", "A shell's centre is the mean energy of the middle 80% of its filled states, over all its element's atoms, and its marks are the means around their 10% and 90% points. Its count includes its share of the bonds, so a formally empty shell has one too.", "What a shell has below the lowest energy that is counted, as in the 2s bands of N, O and F, is left out, so its count can be short.", "Energies are from the valence-band top, and states are counted down to −12 eV. A shell may have gaps between its marks, so its centre is a mean and needn't be a level. Weight in a distant band can pull a mark far out, and the centre too.", "The U lowers the filled states of the shell that it acts on and raises the empty ones, so these figures depend on its size.", "The shares of the highest filled and the lowest empty state are means over any states that are degenerate with them. Those within 0.3 eV can differ, since a flatter band nearby can outweigh that state.", "The remaining notes are on the crystal's structure and ground state.", "The measured crystal that matches it was made under high pressure, and may be only metastable at normal pressure.", "In our tests on oxides, the gap in r²SCAN with a U missed measured ones by 0.5 eV on average, and was about as often too wide as too narrow.", "r²SCAN+U can choose the wrong magnetic order, or give one to a crystal that really has none."], "caution": "Some of these results are doubtful; see the notes after them.", "values": {"filled_shells": {"Fe 3d": {"electrons_per_atom": 6.2, "centre_eV": -3.51, "lower_mark_eV": -6.4, "upper_mark_eV": -0.6}, "Si 3p": {"electrons_per_atom": 0.9, "centre_eV": -6.72, "lower_mark_eV": -9.0, "upper_mark_eV": -3.8}, "O 2p": {"electrons_per_atom": 5.2, "centre_eV": -5.01, "lower_mark_eV": -8.2, "upper_mark_eV": -2.5}}, "shares_within_0.3_eV_of_the_valence_band_top_percent": {"Fe 3d": 93, "O 2p": 6, "the rest": 1}, "shares_within_0.3_eV_of_the_conduction_band_bottom_percent": {"Fe 3d": 48, "O 2p": 4, "Si 3p": 1, "the rest": 47}, "shares_of_the_highest_filled_state_percent": {"Fe 3d": 93, "O 2p": 6, "the rest": 1}, "shares_of_the_lowest_empty_state_percent": {"Fe 3d": 14, "O 2p": 2, "Si 3p": 1, "the rest": 83}}, "structure": {"cell": {"a": 9.491, "b": 9.099, "c": 5.251, "beta": 103.27}, "sites": [["Fe", "4e", 0.257, 0.0125, 0.0303], ["Fe", "4e", 0.25, 0.6546, 0.0249], ["Si", "4e", 0.0469, 0.1612, 0.2531], ["Si", "4e", 0.4474, 0.1665, 0.69], ["O", "4e", 0.1058, 0.2318, 0.0068], ["O", "4e", 0.1282, 0.0051, 0.2904], ["O", "4e", 0.1276, 0.6587, 0.3125], ["O", "4e", 0.3682, 0.0197, 0.7529], ["O", "4e", 0.3769, 0.6659, 0.7344], ["O", "4e", 0.3956, 0.203, 0.3721]], "relaxed_in": "r²SCAN+U (U = 2.5 eV on Fe)", "starting_structure": "a measured one from the Crystallography Open Database"}, "ground_state": {"method": "r²SCAN+U", "program": "our DFT code", "energy_above_hull_meV_per_atom": 0, "magnetic_order": "antiferromagnetic"}, "notes_on_the_results": {"notes": ["The rest of the states lies in shells that aren't named, such as most elements' outer s, or in no orbital, as between the atoms. At the conduction-band bottom it is so large that the named shells are a poor description. Most metals' empty p shells aren't projected on, so their neighbours' counts and shares take in part of that weight.", "The remaining notes are on the crystal's structure and ground state.", "The electrons with a U may settle in several states, and this is the lowest that a search found in this cell."]}, "run_times": {"this_property": ["Our DFT code, r²SCAN+U single point with density of states (40 atoms, 45 k-points, 396-point k-mesh for the density of states, spin-polarised): 13 min on 16 vCPUs (AMD EPYC)."]}}